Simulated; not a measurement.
{"formula": "CaBi2O4", "space_group": "C2/c", "property": "point defect", "of": {"defect": "Yb on Ca's site", "site": ["Ca", "8f", 0.2066, 0.2129, 0.3365]}, "method": {"name": "r²SCAN supercell at one k-point, searched from several starting structures in PBEsol, corrected for its size, and set against HSE06's band edges", "program": "VASP 6.6.1, with our DFT code for the band edges and the permittivity, and pydefect 0.10.1 for the correction", "known_error": "Levels of a 4f shell weren't checked against measurement, but in r²SCAN Eu's lay 1.1 and 2.9 eV nearer the valence band, in two crystals, than an empirical model of spectra puts them; formation energies were 0.5 eV off for Schottky and Frenkel pairs, nearly all in halides, and a like calculation of neutral oxygen vacancies was 0.8 eV off."}, "notes": ["The band edges are HSE06's, by our DFT code, 3.7 eV apart. Aligned by the mean electrostatic potential, HSE06's valence-band top lies 0.49 eV below r²SCAN's, and its conduction-band bottom 0.18 eV above r²SCAN's, whose gap is 2.99 eV with the supercell's settings. These values leave out spin–orbit coupling, which narrows the ground state's gap by 0.12 eV. Unless it is said below, a deep level stays put while those edges move, so its depth changes by that edge's shift.", "An electron that might trap itself beside it wasn't sought. Only the nearest neighbours are listed, so longer bonds may be left out.", "The remaining notes are on the crystal's structure and ground state.", "With spin–orbit coupling a gap in r²SCAN is usually too narrow, so it needn't be nearer the real one than the gap without."], "caution": "Some of these results are doubtful; see the notes after them.", "values": {"stable_charges": null, "transition_levels": null, "formation_energy_with_fermi_level_at_valence_band_top_eV": null, "formation_energy_with_fermi_level_in_mid_gap_eV": null}, "structure": {"cell": {"a": 16.814, "b": 11.64, "c": 12.342, "beta": 125.02}, "sites": [["Ca", "8f", 0.0469, 0.1007, 0.4188], ["Ca", "8f", 0.2066, 0.2129, 0.3365], ["Bi", "8f", 0.0624, 0.4065, 0.4395], ["Bi", "8f", 0.0844, 0.26, 0.9888], ["Bi", "8f", 0.1472, 0.0976, 0.7683], ["Bi", "8f", 0.1911, 0.4618, 0.7844], ["O", "8f", 0.004, 0.1069, 0.9242], ["O", "8f", 0.0597, 0.3657, 0.6054], ["O", "8f", 0.0644, 0.2834, 0.1392], ["O", "8f", 0.1019, 0.062, 0.2844], ["O", "8f", 0.1452, 0.2722, 0.4532], ["O", "8f", 0.1873, 0.0826, 0.6356], ["O", "8f", 0.2002, 0.4899, 0.6216], ["O", "8f", 0.2239, 0.1844, 0.1595]], "relaxed_in": "r²SCAN", "starting_structure": "a calculated one from the Materials Project"}, "ground_state": {"method": "r²SCAN", "program": "our DFT code", "energy_above_hull_meV_per_atom": 0, "magnetic_order": "none"}, "notes_on_the_results": {"notes": ["Charges from +4 to −2 were calculated, in a supercell of 56 atoms whose images lie 10.2 Å apart. There, at one mean-value k-point, away from Γ, VASP relaxed 23 defect structures with PBEsol, and then, with r²SCAN, the best at each charge that the defect held. A relaxation stops, often at its first step in the second functional, once it is predicted to gain under 4 meV more in the first or 8 meV in the second, and that gain is counted. One that runs out of steps may have up to 50 meV left. The size correction (after Kumagai and Oba) uses a static permittivity of 8 to 23 by axis. Of two sites it is on the one that is lowest at a charge of 0, by 0.05 eV in PBEsol. Its other charges were started only there, and on another site its levels may differ.", "The defect's levels aren't settled, since at a charge of +4, +2, −1 and −2 a run didn't finish or didn't settle.", "The study goes on without counting those runs of the defect, so none of the numbers below is settled. That leaves no calculated state at a charge of −1, though one there may be stable. It may lie far lower, so any formation energy below may be far too high, and any charge beyond those that were calculated is a guess. As the Fermi level rises through the gap, the defect's charge goes from +3 to +1, then 0. (+3/+1) lies 0.40 eV above the valence-band top and 3.27 eV below the conduction-band bottom. It takes more than one electron at once, and there the charge +2 lies 0.59 eV higher. But the hole at +2 is taken to move with the valence-band top, and those at +3 aren't, in much the same structure, so a negative U isn't shown. (+1/0) lies 3.00 eV above the valence-band top and 0.67 eV below the conduction-band bottom.", "At a charge of 0, it has 6 O at 2.26 to 2.66 Å, where Ca had 6 O at 2.30 to 2.71 Å. At a charge of +1, with one unpaired electron and 94% of the atoms' spin on one Yb, it has 6 O at 2.20 to 2.57 Å, where Ca had 6 O at 2.30 to 2.71 Å. At a charge of +3, with one unpaired electron and 93% of the atoms' spin on one Yb, it has 7 O at 2.24 to 2.48 Å, where Ca had 6 O at 2.30 to 2.71 Å, and one O atom has moved 1.1 Å away from the defect's site.", "Formation energy, not settled: −0.49 eV with the Fermi level in mid-gap (−3.12 eV at the valence-band top and 0.68 eV at the conduction-band bottom), under the conditions of growth that favour the defect most, with chemical potentials, counted from the elements at 0 K, of −5.46 eV for Yb and −4.57 eV for Ca, in equilibrium with elemental Bi, solid Bi₂O₃ from the Materials Project and solid Yb₂O₃ from the Materials Project. Where the energy is below zero, the defect would form until it had moved the Fermi level.", "At a charge of 0 the defect can capture a hole from the valence-band top, which frees 3.00 eV. Its luminescence isn't settled, since its levels aren't, so these numbers are only for information. The atoms then move, by 1.7 amu^½ Å in mass-weighted distance, and give 0.46 eV to phonons, so the emission peaks at 2.54 eV. Of that relaxation, 0.26 eV is the correction for the cell's size, mostly for the ions' polarisation beyond it. The motion and its forces are only those within the cell. By the forces that set off that motion, the phonons' mean energy is 53 meV, and so the Huang–Rhys factor is 8.8. That makes the band 0.37 eV wide at half its height in the cold, and 0.42 eV at 300 K. The two states' parabolas cross 3.5 eV up, which is the classical barrier to capture without light. Any error in HSE06's gap passes into these energies.", "At a charge of +4, +2, −1 and −2 at least one starting structure didn't settle, or rearranged the whole cell, and is left out. Where Yb has a partly filled d or f shell, its levels are less sure, since r²SCAN misplaces such a shell. Spin–orbit coupling is left out, though it is strong in the f shell of Yb.", "The remaining notes are on the crystal's structure and ground state.", "Learned potentials relaxed some other structures of this formula and put them higher, and DFT didn't calculate them, so one may still be lower.", "The ground state's band edges weren't searched for again with spin–orbit coupling, so its gap with that may be too wide.", "Without spin–orbit coupling, a wide gap in r²SCAN of an oxide of Bi is typically within about 10% of the measured edge of absorption."]}, "run_times": {"this_property": ["Our DFT code, r²SCAN single point (56 atoms, 12 k-points): 10 s on 16 vCPUs (AMD EPYC).", "Our DFT code, HSE06 single point with band energies (56 atoms, 9 k-points, bands at 1 k-point): 4.9 min on 32 vCPUs (AMD EPYC).", "Our DFT code, r²SCAN single point with band energies (56 atoms, 3×3×3 k-mesh, bands at 4 k-points): 23 s on 16 vCPUs (AMD EPYC).", "Our DFT code, r²SCAN DFPT Γ-point phonons, permittivity and Born charges with their ground state (56 atoms, 12 k-points, further k-points of its own for the field's response): 6.2 min on 16 vCPUs (AMD EPYC).", "pydefect, finite-size charge corrections, 20 runs: 2 to 4 s each on 4 vCPUs, summing to 45 s.", "Its runs, timed or not, include those on the perfect crystal, and any on an element, but not those behind its hull of competing phases."]}}